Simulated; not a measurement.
{"property": "formation energy and charge levels of a defect in a 2D semiconductor or insulator", "host": "monolayer ZrS₂ (1T)", "formula": "ZrS2", "defect": "Sn on a site of Zr", "symbol": "Sn_Zr", "series": ["Atoms on a site of Zr, in monolayer ZrS₂, with what is put in changing", "Monolayers with Sn on the site of a cation, with the host changing"], "method": "Plane-wave PAW DFT in our DFT code, on a free-standing monolayer that repeats only in its plane, with no symmetry and no vibrations. r²SCAN+rVV10 made 56 rough relaxations in a cell of 36 sites at one k-point, from different sites, remade bonds, random moves and net spins, and from the lowest neutral shapes among 120 relaxations in a learned potential. The search had no starts from the learned potential PET-MAD. In 3,051 other cases its starts gave a neutral form over 0.1 eV (4% of a typical gap) below the other first starts' in 1.0%, and such a form of another defect in 2.4%. That test covered only neutral states. r²SCAN+rVV10 relaxed the lowest few at each charge in the main cell of 108 sites at Γ, and HSE06, which has no dispersion here, relaxed the lowest few of those, and each charge's shape at the next. r²SCAN+rVV10 also tried HSE06's lowest. rev-vdW-DF2 relaxed only r²SCAN+rVV10's lowest, or failing that HSE06's. Each of these three functionals has its own lattice, which is held. Forces were brought under 0.025 eV/Å. The charges from −2 to +2 were tried. The screened hybrid is a single point on HSE06's structure. It is r²SCAN with a share of exact exchange that follows the sheet's calculated screening, from 9% at short range to 100% at long range. Spin–orbit coupling is only in the values that name it, which are single points with any moment along the normal. Each listed charge's lowest state in the main cell was tested by our DFT code's search for lower electronic states. A charged cell is corrected to a lone defect by our own form of the dielectric-slab correction (after Komsa and others, Phys. Rev. X 4, 031044), with r²SCAN+rVV10's static polarisabilities and the far atoms' potentials.", "lab_check_and_known_error": "This kind missed its lab check for levels, sites and ionisation energies, and passed it for the type of doping. The levels were measured by tunnelling in Mo and W dichalcogenides on substrates, while these sheets are free, and are themselves uncertain by 0.1 to 0.35 eV. With spin–orbit shifts added, HSE06's one-electron levels missed 21 measured depths by 0.30 eV on average (14% of the gap, against a mark of 10%), mostly by being shallower, and ordered 87% of clearly different pairs rightly. Its charge transition levels missed 12 by 0.29 eV (15%), the screened hybrid's by 0.27 (14%), and both ordered only 55% rightly. HSE06 had the measured type of doping in 24 of 26 cases, and the site, shape or spin in 10 of 14, some of them measured on thicker crystals, and two hosts' ionisation energies missed by 3% on average. Before doubtful measurements were set aside those were 25 of 29, 10 of 15 and, for three hosts, 6%. No formation energy was checked against a measurement. In r²SCAN+rVV10, and mostly in Mo and W dichalcogenides, a cell about twice as large moved formation energies and levels by 0.02 eV on average (under 1% of the mean energy or gap), though a shallow carrier's can move by 0.2. In that functional VASP repeated 49 formation energies to 0.02 eV on average (0.7% of their mean size), and 99 levels to under 0.01 eV (0.3% of the gap). In 59 cases from across this kind, a search with three times the starts found an HSE06 state that was over 0.1 eV lower (4% of a typical gap) at 10 of 195 charges, by up to 0.85 eV, though at none in a Mo or W dichalcogenide.", "definitions": "A defect counts as named while its guests stay near their sites and no other atom leaves its own by most of a bond. Other defects of the same atoms, such as swaps, weren't searched in full. Charge transition levels are thermodynamic, between the lowest shapes and spins found at each charge, and include the weakly screened energy of charging a sheet in vacuum. Of the band gaps, only the screened hybrid's and G₀W₀'s have that energy too, so a level just beyond another method's edge (a negative depth) can be inside a free sheet's gap. The screened hybrid's depths can be a few tenths of an eV too large, as its gap is mostly wider than G₀W₀'s and lacks spin–orbit coupling. A substrate or a dielectric would narrow the gap, and make donors and acceptors shallower. A carrier spreads over the cell if its mean weight on the outer half of the atoms is over 60% of that on all. A charge that is only such a carrier isn't counted, and a method that doesn't hold a charge has no value for its levels. A defect that is positive at mid-gap acts as a donor, and one that is negative as an acceptor, while a neutral one may still be a deep trap. There two charges are given where a level lies within 0.1 eV, and a neutral defect's spread carrier counts as given up. The screening length is 2π times the in-plane polarisability. One-electron levels are Kohn–Sham eigenvalues above that method's valence band, aligned by the far atoms with no charge correction. They're among the ten bands on either side of the last filled one, less those that spread over the cell. Without spin or spin–orbit coupling each holds two electrons. HSE06's solid reservoirs have r²SCAN+rVV10's cells, which are scaled to its own minimum unless they hold layers, chains or molecules. In a limit that is rich in one of the host's elements, the monolayer sets the other's, and no further compound is considered. A method in which the monolayer is unstable against its elements has no such limits. Heights count from the bent sheet, and nearest atoms are in Å from the defect's middle, with z along the normal. Moments are Hirshfeld's. A small v is a vacancy.", "notes": ["At the charge +1, HSE06 didn't hold a further hole at the defect.", "In the screened hybrid the charge +2 isn't listed as stable, since it's the lowest only at Fermi levels where the perfect sheet itself traps carriers, or within 0.05 eV of those."], "host_values": {"lattice_constants_Å": {"HSE06": [3.678], "r²SCAN+rVV10": [3.678], "rev-vdW-DF2": [3.664]}, "bonds_in_HSE06_Å": {"Zr–S": [2.56]}, "band_gap_eV": {"HSE06": 2.05, "screened hybrid": 2.86, "r²SCAN+rVV10": 1.54, "rev-vdW-DF2": 1.14, "r²SCAN+rVV10 with spin–orbit coupling": 1.49, "G₀W₀ from r²SCAN, on HSE06's structure": 2.77}, "valence_band_from_the_vacuum_eV": {"HSE06": -7.11, "screened hybrid": -7.51, "r²SCAN+rVV10": -6.8, "rev-vdW-DF2": -6.59, "r²SCAN+rVV10 with spin–orbit coupling": -6.76}, "static_screening_length_in_r²SCAN+rVV10_Å": 122.3, "carriers_trapped_by_the_perfect_sheet": {"about": "In the same cells and methods, the sheet with no defect was searched for a pair of holes or of electrons that traps itself, from joined atoms and broken bonds, and in HSE06 for a single carrier, from a few distortions. A positive depth means that they are lower trapped than in the band, and a negative one that the state is metastable. No barrier to trapping was calculated, and none of this was checked against a measurement.", "states": [{"carriers": "two holes", "structure_in_HSE06": "Of the host's atoms, these have drawn together: S–S from 3.68 to 2.08 Å. Of the host's atoms, these have drawn apart: S–Zr from 2.56 to 3.67 Å (×2). The sheet bends by 0.3 Å across the cell.", "transition": "(+2/0)", "above_the_valence_band_eV": {"HSE06": -0.04, "screened hybrid": 0.24, "r²SCAN+rVV10": -0.44}}]}, "formation_energy_eV_per_formula_unit": {"HSE06": -5.29, "r²SCAN+rVV10": -5.19, "rev-vdW-DF2": -4.7}}, "formation_energy_when_neutral_eV": {"from α-Sn and hcp Zr": {"HSE06": 4.48, "r²SCAN+rVV10": 4.37, "rev-vdW-DF2": 4.17}, "on the two limits": "They are lower bounds, since a guest's own compounds with the host's elements may form first, which can raise them by several eV.", "Zr-rich, with Sn from α-Sn": {"HSE06": 4.48, "r²SCAN+rVV10": 4.37, "rev-vdW-DF2": 4.17}, "S-rich, with Sn from α-Sn": {"HSE06": -0.81, "r²SCAN+rVV10": -0.83, "rev-vdW-DF2": -0.53}}, "charge_with_the_Fermi_level_at_mid_gap": {"HSE06": "0", "screened hybrid": "0", "r²SCAN+rVV10": "0", "rev-vdW-DF2": "0"}, "charges_stable_within_the_gap": {"HSE06": [0, -1], "screened hybrid": [0, -1, -2]}, "charge_transition_levels": [{"transition": "(+2/0)", "from_the_vacuum_eV": {"HSE06": -7.11, "screened hybrid": -7.24, "r²SCAN+rVV10": -7.23, "rev-vdW-DF2": -7.11, "r²SCAN+rVV10 with spin–orbit coupling": -7.23}, "above_the_valence_band_eV": {"HSE06": 0.0, "screened hybrid": 0.27, "r²SCAN+rVV10": -0.43, "rev-vdW-DF2": -0.52, "r²SCAN+rVV10 with spin–orbit coupling": -0.47}, "below_the_conduction_band_eV": {"HSE06": 2.06, "screened hybrid": 2.59, "r²SCAN+rVV10": 1.97, "rev-vdW-DF2": 1.65, "r²SCAN+rVV10 with spin–orbit coupling": 1.96}, "notes_on_the_results": {"caution": ["In HSE06 and the screened hybrid the perfect sheet's own level for trapped holes is deeper than this one or within 0.2 eV of it, so in this step the defect holds them little better, if at all."]}}, {"transition": "(0/-1)", "from_the_vacuum_eV": {"HSE06": -5.34, "screened hybrid": -5.35, "r²SCAN+rVV10": -5.41, "rev-vdW-DF2": -5.61, "r²SCAN+rVV10 with spin–orbit coupling": -5.41}, "above_the_valence_band_eV": {"HSE06": 1.77, "screened hybrid": 2.16, "r²SCAN+rVV10": 1.39, "rev-vdW-DF2": 0.99, "r²SCAN+rVV10 with spin–orbit coupling": 1.35}, "below_the_conduction_band_eV": {"HSE06": 0.28, "screened hybrid": 0.7, "r²SCAN+rVV10": 0.14, "rev-vdW-DF2": 0.15, "r²SCAN+rVV10 with spin–orbit coupling": 0.14}}, {"transition": "(-1/-2)", "from_the_vacuum_eV": {"HSE06": -5.02, "screened hybrid": -5.01, "r²SCAN+rVV10": -5.04, "rev-vdW-DF2": -5.27, "r²SCAN+rVV10 with spin–orbit coupling": -5.04}, "above_the_valence_band_eV": {"HSE06": 2.09, "screened hybrid": 2.5, "r²SCAN+rVV10": 1.76, "rev-vdW-DF2": 1.32, "r²SCAN+rVV10 with spin–orbit coupling": 1.72}, "below_the_conduction_band_eV": {"HSE06": -0.04, "screened hybrid": 0.36, "r²SCAN+rVV10": -0.22, "rev-vdW-DF2": -0.19, "r²SCAN+rVV10 with spin–orbit coupling": -0.23}}], "agreement_of_the_methods": "HSE06, r²SCAN+rVV10 and rev-vdW-DF2 agree on the sign of the formation energy from the elements, and span 0.31 eV, or 7% of the largest. HSE06, screened hybrid, r²SCAN+rVV10 and rev-vdW-DF2 agree on its charge at mid-gap. From the vacuum, the 4 functionals' (+2/0) levels span 0.13 eV, or 6% of HSE06's gap. From the vacuum, the 4 functionals' (0/-1) levels span 0.27 eV, or 13% of HSE06's gap. From the vacuum, the 4 functionals' (-1/-2) levels span 0.26 eV, or 13% of HSE06's gap.", "states": [{"charge": 2, "method": "HSE06", "net_spin_μB": 0, "structure": "One S lies 1.36 Å from the sheet's middle plane, with 1 S at 2.08 Å, 1 Sn at 2.45 Å and 1 Zr at 3.11 Å. One Sn lies 0.96 Å along the normal and 0.16 Å sideways from a site of Zr, with 4 S at 2.38 (×2), 2.42 and 2.45 Å and 1 Zr at 3.74 Å. From it, that site's other neighbours are 2 S at 3.28 and 3.51 Å. A site of S is empty, and around it Zr–Zr is 4.26 Å, against 3.68 Å in the perfect sheet. Those two sites are 2.56 Å apart. The sheet bends by 0.2 Å across the cell.", "Bader_charges_e": ["S -0.47", "Sn +1.63"], "one_electron_levels_in_the_gap_eV": {"HSE06": [], "r²SCAN+rVV10 with spin–orbit coupling": ["1.44 (×2): empty"]}, "charge_correction_eV": 1.8, "nearest_atoms": ["S 0.01 0.47 1.25", "Sn -0.85 0.29 -1.04", "S -0.62 2.45 1.42", "S -2.92 1.39 -1.48", "S -1.07 -2.01 -1.66", "S 1.02 1.54 -1.91", "S -2.95 -0.91 1.50", "Zr 2.78 0.52 -0.16", "Zr 0.80 -3.24 -0.31", "S 2.49 -1.71 -1.36", "S 2.69 2.56 1.24", "S 4.39 -0.66 1.35", "S 2.55 -3.90 1.35", "S -0.92 -3.91 1.34", "Zr -4.67 0.19 0.19", "Zr 0.95 3.69 -0.31", "Zr -2.95 -2.88 0.10", "Zr -2.88 3.54 0.05"], "next_states_found": [{"higher_by_eV": {"HSE06": 0.11}, "net_spin_μB": 0, "structure": "One Sn lies 0.32 Å along the normal from a site of Zr, with 6 S at 2.48 (×2), 2.51, 2.57 and 2.65 (×2) Å and 2 Zr at 3.70 Å. Of the host's atoms, these have drawn together: S–S from 3.68 to 2.12 Å. Of the host's atoms, these have drawn apart: S–Zr from 2.56 to 3.71 Å and S–Zr from 2.56 to 3.74 Å. The sheet bends by 0.2 Å across the cell."}]}, {"charge": 0, "method": "HSE06", "net_spin_μB": 0, "structure": "One Sn lies on a site of Zr, with 6 S at 2.56 Å and 6 Zr at 3.69 Å.", "Bader_charges_e": ["Sn +1.74"], "one_electron_levels_in_the_gap_eV": {"HSE06": ["1.79: empty, 49% on Zr, 40% on S, 11% on Sn"], "r²SCAN+rVV10 with spin–orbit coupling": ["1.24 (×2): empty"]}, "nearest_atoms": ["Sn 0.00 0.00 0.00", "S 0.00 2.12 1.44", "S 0.00 -2.12 -1.44", "S 1.83 -1.06 1.44", "S -1.84 1.06 -1.44", "S 1.83 1.06 -1.45", "S -1.84 -1.06 1.44", "Zr 1.84 -3.19 0.00", "Zr 3.68 0.00 0.00", "Zr -1.84 3.19 0.00", "Zr 1.84 3.19 0.00", "Zr -1.85 -3.19 0.00", "Zr -3.69 0.00 0.00"]}, {"charge": -1, "method": "HSE06", "net_spin_μB": 1, "structure": "One Sn lies on a site of Zr, with 6 S at 2.61 Å and 6 Zr at 3.68 Å.", "largest_moments_μB": ["Sn 0.17", "Zr 0.06", "Zr 0.06", "Zr 0.06", "Zr 0.06", "Zr 0.06", "Zr 0.06"], "Bader_charges_e": ["Sn +1.55"], "one_electron_levels_in_the_gap_eV": {"HSE06": ["1.38: up, filled, 43% on S, 41% on Zr, 16% on Sn", "1.79: down, empty, 46% on Zr, 41% on S, 14% on Sn"], "r²SCAN+rVV10 with spin–orbit coupling": ["1.12: filled", "1.27: empty"]}, "charge_correction_eV": 0.44, "nearest_atoms": ["Sn 0.00 0.00 0.02", "S 0.00 -2.18 -1.41", "S -1.89 1.09 -1.42", "S 1.89 1.09 -1.42", "S 1.89 -1.09 1.46", "S 0.00 2.19 1.45", "S -1.89 -1.09 1.46", "Zr 1.84 -3.18 0.02", "Zr -1.84 3.19 0.01", "Zr -1.84 -3.18 0.02", "Zr 3.68 0.00 0.01", "Zr 1.84 3.19 0.01", "Zr -3.68 0.00 0.02"]}, {"charge": -2, "method": "HSE06", "net_spin_μB": 0, "structure": "One Sn lies on a site of Zr, with 6 S at 2.70 Å and 6 Zr at 3.68 Å.", "Bader_charges_e": ["Sn +1.28"], "one_electron_levels_in_the_gap_eV": {"HSE06": ["1.30: filled, 45% on S, 35% on Zr, 20% on Sn"], "r²SCAN+rVV10 with spin–orbit coupling": ["1.13 (×2): filled"]}, "charge_correction_eV": 1.76, "nearest_atoms": ["Sn 0.00 0.00 0.01", "S -1.98 1.14 -1.43", "S 1.98 1.14 -1.43", "S 0.00 -2.28 -1.44", "S 1.98 -1.14 1.44", "S -1.98 -1.14 1.44", "S 0.00 2.29 1.45", "Zr 1.84 -3.18 0.00", "Zr -1.84 3.19 0.01", "Zr 1.84 3.19 0.01", "Zr -1.84 -3.18 0.00", "Zr 3.68 0.00 0.00", "Zr -3.68 0.00 0.00"]}], "run_times": ["r²SCAN+rVV10 single point in our DFT code (36 atoms): 11 s on 4 vCPUs (AMD EPYC).", "r²SCAN+rVV10 rough relaxations of the search, up to eight in turn, in our DFT code, 14 runs (36 atoms): 25 to 571 s each on 4 vCPUs (AMD EPYC 9755).", "relaxations with a learned potential, and not DFT (36 atoms): 3 s on one shared H100.", "r²SCAN+rVV10 single point in our DFT code, 6 runs (108 atoms): 29 to 170 s each on 16 vCPUs (AMD EPYC, AMD EPYC 9755).", "r²SCAN+rVV10 relaxation in our DFT code, 9 runs (108 atoms): 99 to 271 s each on 16 vCPUs (AMD EPYC 9755, Intel Xeon 6975P-C).", "HSE06 single point in our DFT code (108 atoms): 15 s on one H200.", "HSE06 relaxation in our DFT code, 9 runs (108 atoms): 12 to 37 s each on one H100.", "HSE06 search for a lower electronic state in our DFT code, 4 runs (108 atoms): 27 to 37 s each on one H100.", "r²SCAN+rVV10 search for a lower electronic state in our DFT code, 5 runs (108 atoms): 276 to 368 s each on 16 vCPUs (AMD EPYC 9755, Intel Xeon 6975P-C).", "screened hybrid single point in our DFT code (108 atoms): 24 s on one H100.", "screened hybrid single point with a search for a lower electronic state in our DFT code, 4 runs (108 atoms): 36 to 74 s each on one H100.", "rev-vdW-DF2 single point in our DFT code (108 atoms): 21 s on 16 vCPUs (AMD EPYC).", "rev-vdW-DF2 relaxation with a search for a lower electronic state in our DFT code, 4 runs (108 atoms): 101 to 242 s each on 16 vCPUs (AMD EPYC 9755).", "r²SCAN+rVV10 spin–orbit single point in our DFT code (108 atoms): 16 s on one H200.", "r²SCAN+rVV10 spin–orbit single point with a search for a lower electronic state in our DFT code, 4 runs (108 atoms): 17 to 27 s each on one H100."]}